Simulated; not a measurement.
{"formula": "C11H7ClO3", "space_group": "P-1", "property": "refractive index and optical absorption", "method": {"name": "r²SCAN+rVV10 by independent particles, moved to HSE06's gap, without excitons, local fields, phonons or spin–orbit coupling", "program": "dft", "known_error": "In our tests on three crystals of molecules or rare-gas atoms the refractive index was 6 to 9% too high, partly because their relaxed cells are denser than the measured ones."}, "notes": ["Local fields, which are strong in a molecule or a molecular ion, would lower the index most along its bonds, and can halve the birefringence, though they hardly changed a carbonate's.", "The onsets rest on HSE06's gap, which is too narrow in such crystals, and leave out excitons, which lower a real edge and so take back much of that error, or reverse it. In our two tests, that gap lay 0.3 and 0.4 eV above the measured edge of absorption.", "Coordinates of k are in the reciprocal axes of the conventional cell.", "The remaining notes are on the crystal's structure and ground state.", "In a crystal of molecules, the gap in r²SCAN+rVV10 was typically 35 to 45% narrower than by G₀W₀ in our tests."], "values": {"refractive_index_at_long_wavelengths": 1.83, "electronic_permittivity": 3.34, "refractive_index_at_589_nm": 1.88, "refractive_index_at_589_nm_by_polarisation": {"at 31° from a": 1.52, "at 36° from b": 1.98, "at 30° from c": 2.09}, "birefringence_at_long_wavelengths": 0.501, "birefringence_at_589_nm": 0.569, "abbe_number": 20, "onset_of_direct_absorption_at_1_per_μm_eV": 4.32, "onset_above_band_gap_eV": 0.45, "onset_of_direct_absorption_at_10_per_μm_eV": 4.41, "direct_absorption_at_589_nm_per_μm": 0, "efficiency_of_an_ideal_solar_cell_0.5_μm_thick_by_direct_absorption_percent": 0.0}, "structure": {"cell": {"a": 3.739, "b": 5.994, "c": 19.828, "alpha": 82.17, "beta": 87.91, "gamma": 86.17}, "sites": [["C", "2i", 0.0158, 0.4434, 0.4007], ["C", "2i", 0.0672, 0.6028, 0.2772], ["C", "2i", 0.1176, 0.6236, 0.345], ["C", "2i", 0.1622, 0.7737, 0.2265], ["C", "2i", 0.1697, 0.9052, 0.1105], ["C", "2i", 0.2645, 0.8218, 0.3595], ["C", "2i", 0.3159, 0.9668, 0.241], ["C", "2i", 0.3264, 0.0984, 0.1187], ["C", "2i", 0.365, 0.9892, 0.3091], ["C", "2i", 0.3943, 0.2645, 0.059], ["C", "2i", 0.4264, 0.1396, 0.1858], ["H", "2i", 0.054, 0.5424, 0.7373], ["H", "2i", 0.1058, 0.6926, 0.6197], ["H", "2i", 0.0924, 0.8659, 0.0615], ["H", "2i", 0.171, 0.4882, 0.5626], ["H", "2i", 0.249, 0.3706, 0.4295], ["H", "2i", 0.4836, 0.1389, 0.3207], ["H", "2i", 0.4561, 0.5913, 0.9312], ["O", "2i", 0.0935, 0.7445, 0.1608], ["O", "2i", 0.2939, 0.2502, 0.0019], ["O", "2i", 0.408, 0.6981, 0.8037], ["Cl", "2i", 0.3227, 0.8579, 0.4438]], "relaxed_in": "r²SCAN+rVV10", "starting_structure": "a measured one from the Crystallography Open Database"}, "ground_state": {"method": "r²SCAN+rVV10", "program": "dft", "energy_above_hull_meV_per_atom": 288, "magnetic_order": "none"}, "notes_on_the_results": {"notes": ["Every transition is moved up by 1.27 eV, which makes the least direct gap 3.90 eV, as in HSE06. The band gap in HSE06 is 3.87 eV, and without phonons nothing is absorbed between the two.", "The transition across r²SCAN+rVV10's least direct gap, at the zone-boundary point k = (0, 0.5, 0), is weak: its Kane energy 2|p|²/m is 0.02 eV, as a mean over polarisations. The first transition at that point whose mean Kane energy is 1 eV or more lies 0.83 eV higher.", "Direct absorption that is under 1 per μm, but can still matter in a thick piece, begins at the least direct gap of 3.90 eV.", "Some polarisation reaches 1 per μm at 4.15 eV, and at 4.44 eV all of them do, a spread of 0.29 eV. The first polarisation lies at 28° from b and the last at 19° from a, 77° apart. In between, the strongest absorption falls back to 1.2 per μm, at 4.31 eV.", "Up to 11 eV, the mean ε₂, smoothed by 0.1 eV, has peaks of 4.5 at 4.9 eV, 2.8 at 6.9 eV, 1.7 at 7.7 eV and 1.2 at 9.2 eV."]}, "run_times": {"this_property": ["HSE06 single point with band energies (44 atoms, 24 k-points, bands at 5 k-points): 32 s on 32 vCPUs (Intel Xeon).", "r²SCAN+rVV10 single point with independent-particle optics (44 atoms, 40 k-points, 20-point k-mesh for the optics, 183 bands, k·p interpolation between the k-points): 43 s on 16 vCPUs (Intel Xeon).", "r²SCAN+rVV10 single point with independent-particle optics (44 atoms, 40 k-points, 1 k-point for the optics, 62 empty bands): 19 s on 16 vCPUs (Intel Xeon).", "Together these used 34 vCPU-minutes."]}}